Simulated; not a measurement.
{"formula": "Ba2Pd2Ga3", "space_group": "C2/m", "property": "surface energy and work function", "of": {"face": "(1 0 0)", "termination": "half a plane of Ga, with Pd at 1.25 Å beneath it as cut"}, "method": {"name": "r²SCAN on a slab", "program": "dft", "known_error": "In our r²SCAN tests, work functions were 0.2 eV too low on average and up to 0.7 (37 faces of 16 crystals), and five elements' mean surface energies within 21% of measurement; compounds' are untested."}, "notes": ["The surface stress is rough: in our test on one face of a metal, it went from 0.8 to 1.9 N/m with the mesh and the thickness.", "The cut leaves half of one plane on each side, and a face that ends in a whole plane can have very different values.", "The cut breaks 21.1 Ba–Ga (3.64 to 3.74 Å), 6.0 Ba–Pd (3.25 Å), 6.0 Pd–Ga (2.57 Å), 3.0 Ba–Ba (3.56 Å), 3.0 Ga–Ga (2.92 Å) and 3.0 Pd–Pd (2.98 Å) bonds per nm², for the two new faces together.", "The slab is bare and stoichiometric. A learned potential (PET-OMat) chose its cut and starting positions, from which r²SCAN relaxed it. A reconstruction may have been missed, and no other thickness was tried."], "values": {"surface_energy_J_per_m2": 0.75, "work_function_eV": 2.8, "tensile_surface_stress_averaged_over_directions_N_per_m": 0.3, "outer_atoms_move_out_from_slab_middle_A": {"Ga": -0.6}}, "structure": {"cell": {"a": 11.948, "b": 4.177, "c": 7.938, "beta": 122.38}, "sites": [["Ba", "4i", 0.3676, 0, 0.2454], ["Pd", "4i", 0.3763, 0, 0.7973], ["Ga", "2a", 0, 0, 0], ["Ga", "4i", 0.1602, 0, 0.4351]], "relaxed_in": "r²SCAN", "starting_structure": "a calculated one from the Alexandria database", "slab": {"atoms": 42, "thickness_A": 15.1, "surface_cell": {"a": 7.94, "b": 8.35, "gamma": 90.0}}}, "ground_state": {"method": "r²SCAN", "program": "dft", "energy_above_hull_meV_per_atom": 51, "magnetic_order": "none"}, "notes_on_the_results": {"notes": ["Another cut of this face gives 0.73 J/m²."]}, "run_times": {"this_property": ["The learned potential PET-OMat, first guess at the structure, which DFT may not use (7 atoms): 12 s on 4 vCPUs (AMD EPYC).", "The learned potential PET-OMat, screening and relaxations of candidate slabs, 3 runs (at most 112 atoms): from 30 s (1 face) to 2.8 min (14 faces) on 16 vCPUs, summing to 3.9 min.", "r²SCAN relaxation in a fixed cell, 5 runs (cell with vacuum): from 30 s (14 atoms, 81 k-points, 4 steps) to 2.3 min (42 atoms, 25 k-points, 6 steps) on 16 vCPUs (Intel Xeon), summing to 6.1 min.", "r²SCAN single point, 10 runs: from 24 s (7 atoms, 1,183 k-points) to 2.9 min (28 atoms, 63 k-points, cell with vacuum) on 16 vCPUs, summing to 12 min.", "Together these used 5.9 vCPU-hours.", "These runs were for 5 cuts of its faces together."]}}